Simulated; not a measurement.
{"formula": "Y2PtSi", "space_group": "Amm2", "property": "orbital make-up of the electronic states", "method": {"name": "r²SCAN, with Löwdin's projections of the states", "program": "our DFT code", "known_error": "In our tests on 61 crystals, our DFT code and VASP agreed within 0.05 eV on a centre and 1 point on a share nine times in ten, but another choice of orbitals often changes a share by 10 to 60% of itself, and typically moves a centre by 0.1 eV, or by 0.3 for an early metal's d and 0.7 for a metal's p."}, "notes": ["Our DFT code projects the states on free atoms' orbitals, made orthogonal by Löwdin's method, and our own script averages over energy, so counts and shares are approximate.", "A shell's centre is the mean energy of the middle 80% of its filled states, over all its element's atoms, and its marks are the means around their 10% and 90% points. Its count includes its share of the bonds, so a formally empty shell has one too.", "Energies are from the Fermi level, and states are counted down to −12 eV, or −17 for Y 4d and Si 3p. A shell may have gaps between its marks, so its centre is a mean and needn't be a level. Weight in a distant band can pull a mark far out, and the centre too.", "Densities of states are of both spins, and are converged to about 5%, except beside narrow peaks and in dips. Those at the Fermi level are averaged over about 0.1 eV, so beside a steep edge they take in its tail.", "The rest of the states lies in shells that aren't named, such as most elements' outer s, or in no orbital, as between the atoms. Most metals' empty p shells aren't projected on, so their neighbours' counts and shares take in part of that weight.", "The d shell of Y is wide enough to take in part of the neighbours' states, so its weight in the filled states and at the Fermi level can be too high.", "These states are calculated without spin–orbit coupling, which would split Pt 5d."], "structure": {"cell": {"a": 4.169, "b": 3.984, "c": 10.755}, "sites": [["Y", "2a", 0, 0, 0], ["Y", "2b", 0.5, 0, 0.2805], ["Pt", "2a", 0, 0, 0.7174], ["Si", "2b", 0.5, 0, 0.566]], "relaxed_in": "r²SCAN", "starting_structure": "a calculated one from the Alexandria database"}, "values": {"filled_shells": {"Y 4d": {"electrons_per_atom": 2.0, "centre_eV": -2.21, "lower_mark_eV": -5.7, "upper_mark_eV": -0.3}, "Pt 5d": {"electrons_per_atom": 9.0, "centre_eV": -3.52, "lower_mark_eV": -4.3, "upper_mark_eV": -2.2}, "Si 3p": {"electrons_per_atom": 3.2, "centre_eV": -2.26, "lower_mark_eV": -4.7, "upper_mark_eV": -0.4}}, "states_at_the_fermi_level_per_eV_per_atom": 0.54, "mean_states_per_eV_per_atom_in_ranges_from_the_fermi_level": {"−1.5 to 0 eV": 0.72, "−0.3 to 0 eV": 0.75, "0 to 0.3 eV": 0.44, "0 to 1.5 eV": 0.6}, "shares_at_the_fermi_level_percent": {"Y 4d": 48, "Si 3p": 24, "Pt 5d": 9, "the rest": 19}, "states_at_the_fermi_level_per_eV_per_atom_of_its_element": {"Y 4d": 0.52, "Pt 5d": 0.19, "Si 3p": 0.52}}, "ground_state": {"method": "r²SCAN", "program": "our DFT code", "energy_above_hull_meV_per_atom": 5, "magnetic_order": "none"}, "notes_on_the_results": {"notes": ["Within 1.5 eV of the Fermi level the density of states, per eV and atom and averaged over about 0.1 eV, is highest (0.97) at +0.95 eV. Within 1.5 eV of the Fermi level it is lowest (0.33) at +0.55 eV."]}, "run_times": {"this_property": ["Our DFT code, r²SCAN single point with density of states (4 atoms, 900 k-points, 5,184-point k-mesh for the density of states): 21 s on 16 vCPUs (AMD EPYC)."]}}